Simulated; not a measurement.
{"formula": "MgHg2Te3", "space_group": "Cmc2_1", "property": "Pockels effect", "method": {"name": "r²SCAN perturbation theory for χ⁽²⁾, the Raman tensors and the Born charges, and r²SCAN+rVV10 finite displacements for the vibrations at Γ, in a clamped cell at 0 K and at low optical frequency", "program": "The DFT code, with our own scripts for combining those by Veithen, Gonze and Ghosez's formula", "known_error": "In our tests on three crystals whose gaps in r²SCAN are under 1.5 eV, CdSe's r was 0.9 times the measured one, GaAs's 1.4 times, and CuCl's had the wrong sign."}, "notes": ["r is in Voigt's notation, with x, y and z along a, b and c. Symmetry gives the entries that aren't listed, and all change sign in the inverted crystal.", "Each largest value is over all polarisations of the light and directions of the field. The field's sense, which isn't given, is the one that makes r positive, and its parts' signs follow that.", "A field E changes the refractive index n by −n³rE/2.", "The tests that give the known error had no compound of Hg.", "The values leave out spin–orbit coupling.", "The remaining notes are on the crystal's structure and ground state.", "Without spin–orbit coupling, a narrow gap in r²SCAN+rVV10 of a compound of Sb, Te, Hg or Tl can be too wide as well as too narrow.", "With spin–orbit coupling a gap in r²SCAN+rVV10 is usually too narrow, so it needn't be nearer the real one than the gap without."], "values": {"largest_r_pm_per_V": 13.3, "largest_n3r_pm_per_V": 352, "largest_n3r_over_the_permittivity_along_the_field_pm_per_V": 23.4, "of_the_largest_r": {"light_polarised": "along c", "field": "along c", "electrons_part_pm_per_V": 8.21, "ions_part_pm_per_V": 5.07, "clamped_permittivity_along_the_field": 15.0, "vibrations_that_give_most": [{"frequency_cm-1": 48, "part_pm_per_V": 3.22, "kinetic_energy": "67% on Te, 19% on Hg and 14% on Mg"}, {"frequency_cm-1": 33, "part_pm_per_V": 1.12, "kinetic_energy": "67% on Hg and 29% on Te"}]}, "r_pm_per_V": {"r33": -13.3, "r23": 6.24, "r51": 5.5, "r42": 5.21, "r13": 5.07}, "electrons_parts_pm_per_V": {"r33": -8.21, "r23": 3.7, "r51": 3.4, "r42": 3.65, "r13": 3.5}, "ions_parts_pm_per_V": {"r33": -5.07, "r23": 2.54, "r51": 2.1, "r42": 1.56, "r13": 1.57}, "refractive_indices_for_light_polarised": {"along a": 2.938, "along b": 2.961, "along c": 2.982}}, "structure": {"cell": {"a": 13.738, "b": 7.936, "c": 7.547}, "sites": [["Mg", "4a", 0, 0.1654, 0], ["Hg", "8b", 0.167, 0.3314, 0.4991], ["Te", "4a", 0, 0.1616, 0.3684], ["Te", "8b", 0.1642, 0.3326, 0.8743]], "relaxed_in": "r²SCAN+rVV10", "starting_structure": "a calculated one from the Open Quantum Materials Database"}, "ground_state": {"method": "r²SCAN+rVV10", "program": "dft", "energy_above_hull_meV_per_atom": 18, "magnetic_order": "none"}, "notes_on_the_results": {"notes": ["The electrons' response keeps r²SCAN's own gap, which is about 0.8 eV on its k-mesh, though a mesh can miss the band edges. The cell is clamped, as above its acoustic resonances, so the part that a piezoelectric strain adds is left out.", "The product n³r is largest for about the same light and field as r.", "The ratio of n³r to the clamped permittivity along the field is largest for about the same light and field as r."]}, "run_times": {"this_property": ["r²SCAN DFPT Raman tensors and χ⁽²⁾ with their ground state (12 atoms, 3×3×3 k-mesh, 6×6×6 k-mesh for the density and further k-points of its own for the field's response): 36 min on 16 vCPUs (Intel Xeon).", "r²SCAN+rVV10 finite-difference Γ-point phonons with their ground state (12 atoms, 90 k-points): 7.8 min on 16 vCPUs (Intel Xeon).", "r²SCAN DFPT permittivity and Born charges with their ground state (12 atoms, 90 k-points, further k-points of its own for the field's response): 1.9 min on 16 vCPUs (AMD EPYC).", "Together these used 12 vCPU-hours."]}}